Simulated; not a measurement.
{"fragment": "CoI2", "formula": "CoI2", "face": "CoSi₂(111)", "about": "Part of a network of reactions for the thermal atomic layer deposition of CoSi2 on itself. The slab was cut from the crystal at rev-vdW-DF2's lattice (a = 5.349 Å), and is 10.7 Å thick, with its lowest 50% of atoms held and Si outermost. In rev-vdW-DF2 it had the lowest surface energy of 18 endings of 9 low-index faces that aren't polar, each in its smallest cell, at chemical potentials midway between those of the film's equilibria with its two neighbouring solids. In rev-vdW-DF2's tests of this slab with Cl, CO and an adatom, a finer k-mesh than the energies' moved an energy of adsorption by up to 0.02 eV (1.6%), a wider cell (where the site was the same) by 0.01 eV (1.2%), and more held layers by 0.09 eV (7.5%), where the percentages are of those energies' mean size.", "method": "Plane-wave PAW DFT. rev-vdW-DF2 made the structures and vibrations, from starts that learned potentials proposed, and r²SCAN+rVV10, optB88-vdW and RPBE are single points on those structures. optB88-vdW is close kin to rev-vdW-DF2, so their agreement shows little, and RPBE has no dispersion, so it binds large fragments too weakly. A star marks what is adsorbed. Each fragment is alone in its cell on a clean face, where a film that grows is crowded and rough. Energies are electronic, with no zero-point energy unless they say so. The slab is Co36Si72, with its lowest 54 atoms held, in a cell of 1.12 nm² by 27.5 Å, with a dipole correction. Its k-mesh is 2×2 shifted for structures and 3×3 shifted for energies, which are extrapolated from a Gaussian smearing of 0.2 eV. Each energy had a search for lower electronic states. rev-vdW-DF2's also tested for a magnet, and the other methods have spin only where it found one. Free molecules and solids were relaxed in rev-vdW-DF2 too, in cells and meshes of their own, and each method has one cutoff for them and the slab. Atoms count as bonded within 1.22 times the sum of their covalent radii plus 0.1 Å, and hollows of different stacking aren't told apart. Wavenumbers are with the slab held still, so by the reduced mass the stretch of a bond to one of its atoms is too low, by up to about half where that atom is much the lighter.", "search": "The learned potential PET-MAD relaxed 112 starts, which were made by docking it at random sites. It then tried 64 changes to the lowest. Another learned potential relaxed 144 more starts. DFT relaxed 4 of the proposed structures.", "known_errors": ["Against 9 binding energies of H, O and small molecules on Ru, Rh and Ir, derived from measurements, the mean absolute error was 0.33 eV (29% of the mean size) in rev-vdW-DF2, 0.49 (43%) in r²SCAN+rVV10, 0.33 (29%) in optB88-vdW and 0.29 (25%) in RPBE. In rev-vdW-DF2, all of them were too strong. RPBE's error is mostly that of NH₃ and two alkanes, which it binds too weakly or not at all. In rev-vdW-DF2, 7 differences between them of over 0.2 eV (0.61 on average) were 25% off, and 100% had the right sign. So rev-vdW-DF2 missed our pass mark (0.2 eV and 25%, with differences under 50% off and 85% right in sign). Trends between faces are barely tested. No measured case had a halogen, a precursor or a large ligand, or was on Mo or a compound.", "In all 26 whole reactions that were checked against tabulated enthalpies (of metal halides, carbonyls and RuO₄), all four methods put the way from the gaseous precursor to the film too far uphill, by a mean 1.6 to 1.9 eV a molecule (47% to 57% of the mean size). Their spread doesn't show this error, and how it's shared among the steps is unknown.", "A random 75 early fragments were searched again, about three times as hard and from another seed. In rev-vdW-DF2 that found a state over 0.1 eV lower (3% of a mean formation energy) in 6 of them, by at most 0.8 eV. The larger ones among them had had about 50 to 65 starts on PET-MAD, where later ones have 112."], "first_starts_that_became_something_else_on_PET-MAD": {"CoI* + I*": 2}, "adsorption_energy_eV": {"reaction": "CoI2(g) → CoI2*", "unpaired_electrons_in_the_gas": 3, "rev-vdW-DF2": -4.01, "r²SCAN+rVV10": -3.5, "optB88-vdW": -3.77, "RPBE": -2.62, "range": "1.39 eV, 40% of their mean size (0.51 eV without RPBE)", "signs": "agree"}, "formation_energy_eV": {"reaction": "Co(solid) + 2 HI(g) → CoI2* + H2(g)", "rev-vdW-DF2": -2.93, "r²SCAN+rVV10": -2.98, "optB88-vdW": -2.9, "RPBE": -2.13, "range": "0.85 eV, 31% of their mean size (0.08 eV without RPBE)", "signs": "agree"}, "desorption": {"about": "Whole, by detailed balance with an ideal gas, assuming that every collision sticks with no barrier, on 15 sites a nm². It may react sooner. The adsorbate's atoms vibrate harmonically on a rigid slab, with imaginary modes and those under 50 cm⁻¹ raised to that, which understates the entropy of what is loosely bound.", "°C": [200, 300, 400], "rev-vdW-DF2_zero_point_change_on_adsorbing_eV": 0.03, "free_energy_of_adsorption_at_10_Pa_eV": {"rev-vdW-DF2": [-2.63, -2.35, -2.07], "r²SCAN+rVV10": [-2.11, -1.83, -1.56], "optB88-vdW": [-2.39, -2.11, -1.83], "RPBE": [-1.23, -0.95, -0.68]}, "log10_rate_constant_per_s": {"rev-vdW-DF2": [-24.3, -17.0, -11.9], "r²SCAN+rVV10": [-18.8, -12.5, -8.1], "optB88-vdW": [-21.7, -14.9, -10.1], "RPBE": [-9.5, -4.8, -1.5], "range": [14.8, 12.2, 10.4], "range_without_RPBE": [5.5, 4.5, 3.8]}}, "in_rev-vdW-DF2": {"bonded": "Co to 3 Co and 4 Si; I to 1 Co and 1 Si; I to 1 Si", "bonds_to_the_slab_Å": {"Co1–Si(s)": [2.3, 2.35, 2.35, 2.38], "Co1–Co(s)": [2.48, 2.64, 2.64], "I2–Co(s)": [2.69], "I2–Si(s)": [2.99], "I3–Si(s)": [2.7]}, "own_bonds_Å": {"Co1–I2": 2.71, "Co1–I3": 2.59}, "bader_charge_e": -0.57, "bader_charges_e": {"Co1": -0.07, "I2": -0.2, "I3": -0.3}, "work_function_eV": {"clean": 5.15, "with_it": 4.97}, "d_band_centre_of_the_bonded_atoms_when_clean_eV": -1.26, "largest_move_of_a_slab_atom_Å": 0.16, "wavenumbers_cm-1": "25 37 46 63 102 107 172 206 250", "poses_and_their_eV_above_it_on_the_structures_mesh": [["Co to 3 Co and 4 Si; I to 1 Co and 1 Si; I to 1 Si", 0.0], ["Co to 3 Co and 4 Si; I to 1 Co and 1 Si (×2)", 0.18], ["Co to 3 Co and 4 Si; I to 1 Si (×2)", 0.19]], "structure_Å": "Co1 0.00 0.00 0.78; I2 -0.01 2.35 2.14; I3 0.01 -1.66 2.76; Si(s) 0.00 -0.05 -1.52; Co(s) 0.00 2.10 -0.54; Co(s) 1.86 -1.16 -0.69; Co(s) -1.86 -1.16 -0.69; Si(s) -2.02 0.97 0.07; Si(s) 0.00 -2.29 0.13; Si(s) 2.01 0.98 0.07; Si(s) 0.00 4.41 -0.03"}, "run_times": ["a search for a fragment's poses with the learned potential PET-MAD (111 atoms): 465 s on 16 vCPUs (AMD EPYC).", "relaxations with a learned potential, and not DFT (111 atoms): 18 s on one shared H100.", "rev-vdW-DF2 relaxation of a slab, 5 runs (108 to 111 atoms): 32 to 198 s each on 16 vCPUs (AMD EPYC).", "rev-vdW-DF2 single point on a slab, with a search for lower electronic states, 3 runs (108 to 111 atoms): 19 to 438 s each on 16 vCPUs (AMD EPYC).", "r²SCAN+rVV10 single point on a slab, with a search for lower electronic states, 2 runs (108 to 111 atoms): 115 to 243 s each on 16 vCPUs (AMD EPYC).", "optB88-vdW single point on a slab, with a search for lower electronic states, 2 runs (108 to 111 atoms): 45 to 79 s each on 16 vCPUs (AMD EPYC).", "RPBE single point on a slab, with a search for lower electronic states, 2 runs (108 to 111 atoms): 34 to 61 s each on 16 vCPUs (AMD EPYC).", "rev-vdW-DF2 force constants of an adsorbate by finite differences in the DFT code (111 atoms): 381 s on 16 vCPUs (AMD EPYC)."]}